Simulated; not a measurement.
{"formula": "YMgFe", "space_group": "Cmcm", "property": "orbital make-up of the electronic states", "method": {"name": "r²SCAN, with Löwdin's projections of the states", "program": "our DFT code", "known_error": "In our tests on 61 crystals, our DFT code and VASP agreed within 0.05 eV on a centre and 1 point on a share nine times in ten, but another choice of orbitals often changes a share by 10 to 60% of itself, and typically moves a centre by 0.1 eV, or by 0.3 for an early metal's d and 0.7 for a metal's p."}, "notes": ["Our DFT code projects the states on free atoms' orbitals, made orthogonal by Löwdin's method, and our own script averages over energy, so counts and shares are approximate.", "A shell's centre is the mean energy of the middle 80% of its filled states, over all its element's atoms, and its marks are the means around their 10% and 90% points. Its count includes its share of the bonds, so a formally empty shell has one too.", "Energies are from the Fermi level, and states are counted down to −12 eV, or −17 for Y 4d. A shell may have gaps between its marks, so its centre is a mean and needn't be a level. Weight in a distant band can pull a mark far out, and the centre too.", "Densities of states are of both spins, and are converged to about 5%, except beside narrow peaks and in dips. Those at the Fermi level are averaged over about 0.1 eV, so beside a steep edge they take in its tail.", "The rest of the states lies in shells that aren't named, such as most elements' outer s, or in no orbital, as between the atoms. Most metals' empty p shells aren't projected on, so their neighbours' counts and shares take in part of that weight.", "The d shell of Y is wide enough to take in part of the neighbours' states, so its weight in the filled states and at the Fermi level can be too high.", "The remaining notes are on the crystal's structure and ground state.", "r²SCAN puts the magnetic metals Cr, Fe and Co too low in energy beside many of their compounds, so one that has been made can seem unstable, most of all where that element is among its competing phases.", "r²SCAN can give a metal moments that are too large, or that the real one lacks, and can choose the wrong order."], "structure": {"cell": {"a": 3.756, "b": 17.789, "c": 4.033}, "sites": [["Y", "4c", 0, 0.0915, 0.25], ["Mg", "4c", 0, 0.296, 0.25], ["Fe", "4c", 0, 0.4631, 0.25]], "relaxed_in": "r²SCAN", "starting_structure": "a calculated one from the Alexandria database"}, "values": {"filled_shells": {"Y 4d": {"electrons_per_atom": 2.4, "centre_eV": -1.7, "lower_mark_eV": -3.6, "upper_mark_eV": -0.3}, "Fe 3d": {"electrons_per_atom": 6.8, "centre_eV": -2.42, "lower_mark_eV": -3.7, "upper_mark_eV": -0.6}}, "states_at_the_fermi_level_per_eV_per_atom": 0.61, "mean_states_per_eV_per_atom_in_ranges_from_the_fermi_level": {"−1.5 to 0 eV": 0.85, "−0.3 to 0 eV": 0.71, "0 to 0.3 eV": 0.57, "0 to 1.5 eV": 0.86}, "shares_at_the_fermi_level_percent": {"Y 4d": 37, "Fe 3d": 31, "the rest": 32}, "states_at_the_fermi_level_per_eV_per_atom_of_its_element": {"Y 4d": 0.67, "Fe 3d": 0.56}}, "ground_state": {"method": "r²SCAN", "program": "our DFT code", "energy_above_hull_meV_per_atom": 114, "magnetic_order": "antiferromagnetic"}, "notes_on_the_results": {"notes": ["Within 1.5 eV of the Fermi level the density of states, per eV and atom and averaged over about 0.1 eV, is highest (1.36) at +1.20 eV. Within 1.5 eV of the Fermi level it is lowest (0.54) at +0.10 eV."]}, "run_times": {"this_property": ["Our DFT code, r²SCAN single point with density of states (12 atoms, 270 k-points, 1,152-point k-mesh for the density of states, spin-polarised): 79 s on 16 vCPUs (AMD EPYC)."]}}